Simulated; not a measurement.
{"material": "amorphous SiO₂/largely crystalline HfO₂ with an oxide layer of 75% Sc and 25% Zr", "family": "dipole layers between amorphous silica and largely crystalline hafnia", "design": {"dopant": "Sc", "codopant": "Zr", "share": 25}, "added_cations_1e14_per_cm2": {"Sc": 5.44, "Zr": 1.81}, "method": "Learned potentials made this structure. NEP89 quenched the two films, and PET-MAD relaxed them, and then, with every mass set to 25 u, melted the middle of the stack at 5000 K, held it at 3200 K for 4.5 ps, cooled it to 1400 K in 9 ps and then to 100 K, and relaxed it. r²SCAN at 500 eV (PAW, Γ point, dipole correction) then relaxed it for up to 12 steps, towards 0.12 eV/Å. Atoms tagged 0 stayed where the potentials put them, and those tagged 2 moved as one body. The undoped stacks' and crystalline oxides' values were calculated beforehand in the DFT code, with the same PAW files. A threshold shift is the vacuum step of a blank, which is the same stack with a layer of HfO₂, less this stack's.", "check_against_measurements": "This method missed its check: for six elements, differences between mean shifts were 0.32 V off, where 0.25 was allowed and predicting no change gives 0.44. That supports a large change's direction, and not its size. The other quantities are unchecked. Measured with Sc alone, in other stacks: −0.05 V for a whole film of its oxide, with fixed charge taken out (Adachi et al., ECS Transactions 11(4), 157, 2007). No measured shift was compared for Zr.", "limits": "There is no silicon channel, gate metal or fixed charge, and the layer was put at the interface by hand. The potentials have no explicit long-range electrostatics. PET-MAD's energies favour large dipoles more than r²SCAN's do, so it probably exaggerates differences between layers. The slab's free faces can set its gap. The melt's height is fixed by an assumed volume for each oxide, which the added thickness mostly repeats.", "note": "This is one small glass. Its step scatters from glass to glass by 0.6 to 1.2 V, depending on the layer, so only the mean of many is a prediction. A state's shares are as the DFT code divides it among the atoms, and another division would give other shares.", "zero_of_the_shifts": "The blank only adds HfO₂ to HfO₂, which should shift nothing, yet its vacuum step lies 0.26 ± 0.05 V from that of the stack with no layer, for an unknown cause. So the zero of these shifts is unsure by about that much, and those from the blank were mostly more negative than the measured ones. This layer's mean shift is negative from the blank and positive from the stack with no layer, so the calculation doesn't show which way it moves a threshold.", "threshold_shift_of_all_cells_V": {"mean": -0.124, "standard_error": 0.065, "cells": 127, "mean_from_the_stack_with_no_layer": 0.14}, "r2SCAN": {"vacuum_step_hafnia_less_silica_eV": -1.315, "slab_gap_eV": 4.303, "highest_filled_state_shares": {"O": 0.95, "Si": 0.0, "Hf": 0.05, "Sc": 0.0, "Zr": 0.0}, "lowest_empty_state_shares": {"O": 0.33, "Si": 0.0, "Hf": 0.3, "Sc": 0.35, "Zr": 0.01}, "threshold_shift_V": 0.581, "largest_force_left_eV_per_angstrom": 0.062, "dopants": {"Sc": {"effective_coordination_number": 5.24, "oxygen_bond_angstrom": 2.114, "share_of_its_oxygens_on_Si": 0.39, "share_of_its_oxygens_on_Hf": 0.68}, "Zr": {"effective_coordination_number": 5.89, "oxygen_bond_angstrom": 2.13, "share_of_its_oxygens_on_Si": 0.67, "share_of_its_oxygens_on_Hf": 0.5}}, "Si_O_Si_bridges": 39, "oxygens_on_one_Si": 18, "O_O_bonds": 0}, "structure_from_the_learned_potentials": {"cell_angstrom": [10.5, 10.5, 29.0], "elements": "O O Si O O O O O O O Si O O O Si Si O O Si Si O O Si Si O O Si O Si Si O Si Si Si Si Si O Si Si O Si O Si O O O O O Si O O O O O O Si O O O O O O O Si O O Si O O O O O O Hf Hf Hf O O O Hf O O O O O Hf O O O Hf Hf Hf O O O Hf O O O O O Hf O O O O O O O Hf O O O O Hf O Hf O O Hf Hf O O O Hf O O O O O Hf O Hf Hf Hf Hf O Hf O O O Hf O Hf O Sc O O Zr O O Zr O O O O Sc Sc Sc O O O O Sc Sc", "tags": "101000101101001011110110100000111000111111111010111100001000001000010111221122212111221111121222212112122121221211111212211122222221111211122221111111111111111111111", "positions_angstrom": [[8.455, 9.034, 10.165], [10.096, 2.97, 6.285], [0.857, 9.329, 11.396], [10.276, 7.886, 8.409], [8.275, 9.634, 7.765], [0.673, 5.413, 7.527], [7.804, 3.898, 10.658], [6.567, 9.819, 5.62], [1.275, 6.248, 9.898], [0.042, 0.014, 12.167], [7.968, 6.648, 6.634], [8.387, 6.277, 10.562], [10.433, 0.871, 7.83], [6.603, 4.826, 8.626], [5.101, 7.618, 11.008], [10.237, 1.318, 6.275], [5.979, 4.584, 15.388], [10.482, 4.352, 11.129], [9.369, 1.11, 12.008], [1.478, 5.046, 10.942], [8.426, 7.992, 5.778], [4.391, 3.625, 13.022], [7.408, 5.332, 15.214], [3.906, 7.888, 8.184], [4.327, 7.233, 12.376], [9.047, 0.356, 5.651], [1.273, 0.52, 8.661], [5.052, 3.951, 6.805], [8.095, 9.594, 6.152], [8.754, 8.41, 8.717], [5.866, 6.077, 10.874], [3.428, 2.329, 12.795], [3.127, 2.578, 9.928], [2.573, 0.771, 6.121], [4.541, 2.48, 7.256], [5.128, 10.182, 6.286], [2.16, 8.934, 12.293], [3.363, 5.584, 15.854], [7.61, 9.325, 11.529], [8.05, 8.37, 12.748], [7.17, 5.324, 10.092], [6.082, 8.897, 11.202], [0.531, 2.557, 13.954], [2.636, 4.077, 10.334], [1.929, 5.72, 12.334], [2.347, 10.496, 7.557], [8.554, 0.253, 15.586], [4.578, 6.407, 8.036], [9.355, 3.488, 10.28], [7.968, 6.706, 15.974], [4.174, 8.126, 9.777], [9.519, 1.922, 10.618], [7.896, 7.128, 8.203], [5.435, 1.147, 6.967], [3.135, 2.264, 6.46], [9.962, 4.317, 7.248], [7.912, 0.365, 11.977], [4.354, 2.448, 8.862], [2.32, 7.533, 7.946], [6.473, 6.124, 6.277], [8.878, 5.3, 6.524], [1.109, 0.936, 5.44], [3.611, 1.825, 11.26], [0.96, 6.769, 8.421], [9.624, 3.639, 8.694], [4.681, 8.892, 7.171], [5.628, 5.337, 7.428], [1.808, 1.897, 9.299], [3.78, 10.468, 5.362], [5.535, 0.757, 15.895], [9.636, 2.218, 13.183], [1.132, 9.915, 9.872], [5.732, 5.732, 21.628], [6.986, 2.23, 23.209], [8.248, 7.715, 17.781], [5.996, 2.167, 19.496], [8.455, 5.734, 21.814], [5.732, 2.231, 21.627], [5.694, 0.481, 23.584], [7.149, 0.271, 16.967], [5.693, 7.487, 23.584], [1.628, 0.385, 19.74], [10.06, 1.918, 17.627], [9.066, 9.562, 17.829], [0.44, 3.983, 23.576], [9.571, 7.482, 22.102], [7.078, 2.384, 17.354], [9.846, 7.551, 19.894], [7.387, 3.639, 19.632], [3.123, 0.763, 18.487], [10.256, 0.284, 16.487], [6.989, 9.229, 23.209], [7.126, 7.676, 19.532], [3.207, 2.233, 21.824], [5.735, 9.228, 21.626], [9.569, 3.982, 22.101], [0.44, 0.482, 23.576], [5.752, 5.526, 18.343], [8.456, 9.232, 21.816], [2.036, 2.648, 18.576], [4.612, 2.237, 18.112], [4.319, 7.485, 22.114], [6.504, 8.86, 17.388], [8.136, 7.481, 23.632], [2.881, 3.983, 23.636], [4.468, 7.423, 19.991], [5.693, 3.985, 23.584], [1.989, 6.542, 18.861], [8.134, 3.982, 23.628], [1.731, 9.231, 23.209], [10.029, 3.937, 19.913], [0.439, 7.482, 23.576], [1.115, 9.602, 17.53], [1.814, 2.648, 12.968], [6.943, 5.614, 19.817], [10.334, 6.623, 13.982], [0.431, 2.075, 19.595], [0.482, 5.726, 21.62], [1.844, 6.234, 15.681], [1.733, 5.73, 23.208], [6.988, 5.732, 23.209], [4.434, 4.056, 20.058], [4.512, 0.444, 20.0], [3.76, 9.293, 17.994], [9.57, 0.483, 22.103], [3.204, 9.235, 21.823], [2.88, 0.483, 23.638], [3.205, 5.734, 21.822], [0.479, 2.23, 21.622], [8.136, 0.481, 23.631], [4.32, 0.483, 22.115], [9.612, 0.569, 20.031], [9.144, 6.833, 12.371], [2.179, 7.942, 17.086], [5.549, 9.104, 19.27], [4.321, 3.985, 22.112], [8.568, 5.692, 18.506], [3.912, 5.745, 19.092], [7.432, 5.636, 13.587], [0.481, 9.228, 21.621], [8.452, 2.232, 21.815], [1.733, 2.232, 23.208], [2.879, 7.483, 23.637], [0.136, 5.814, 19.163], [0.27, 4.519, 17.473], [0.108, 9.453, 19.494], [8.576, 4.341, 15.84], [6.78, 0.352, 19.037], [2.463, 7.306, 13.412], [2.691, 8.653, 15.231], [3.364, 4.008, 16.208], [10.248, 5.702, 15.744], [10.44, 7.163, 17.252], [2.797, 1.198, 16.524], [0.723, 1.404, 15.111], [10.49, 7.967, 11.491], [1.571, 2.973, 16.627], [3.731, 10.488, 15.293], [5.253, 2.789, 16.306], [3.818, 6.512, 17.108], [3.986, 6.104, 14.466], [3.786, 1.124, 13.78], [0.583, 3.878, 14.906], [5.314, 5.311, 13.176], [8.668, 3.639, 17.841]]}, "structure_after_r2SCAN": {"cell_angstrom": [10.5, 10.5, 29.0], "elements": "O O Si O O O O O O O Si O O O Si Si O O Si Si O O Si Si O O Si O Si Si O Si Si Si Si Si O Si Si O Si O Si O O O O O Si O O O O O O Si O O O O O O O Si O O Si O O O O O O Hf Hf Hf O O O Hf O O O O O Hf O O O Hf Hf Hf O O O Hf O O O O O Hf O O O O O O O Hf O O O O Hf O Hf O O Hf Hf O O O Hf O O O O O Hf O Hf Hf Hf Hf O Hf O O O Hf O Hf O Sc O O Zr O O Zr O O O O Sc Sc Sc O O O O Sc Sc", "tags": "101000101101001011110110100000111000111111111010111100001000001000010111221122212111221111121222212112122121221211111212211122222221111211122221111111111111111111111", "positions_angstrom": [[8.44, 9.03, 10.162], [10.096, 2.97, 6.285], [0.898, 9.347, 11.388], [10.276, 7.886, 8.409], [8.275, 9.634, 7.765], [0.673, 5.413, 7.527], [7.803, 3.919, 10.655], [6.567, 9.819, 5.62], [1.269, 6.215, 9.885], [0.046, 0.028, 12.128], [7.968, 6.648, 6.634], [8.469, 6.272, 10.512], [10.433, 0.871, 7.83], [6.603, 4.826, 8.626], [5.112, 7.671, 10.98], [10.237, 1.318, 6.275], [6.054, 4.461, 15.107], [10.495, 4.294, 11.11], [9.361, 1.105, 11.955], [1.484, 4.992, 10.9], [8.426, 7.992, 5.778], [4.386, 3.865, 12.652], [7.496, 5.201, 15.027], [3.906, 7.888, 8.184], [4.308, 7.248, 12.305], [9.047, 0.356, 5.651], [1.273, 0.52, 8.661], [5.052, 3.951, 6.805], [8.095, 9.594, 6.152], [8.754, 8.41, 8.717], [5.936, 6.169, 10.827], [3.526, 2.506, 12.716], [3.148, 2.538, 9.936], [2.573, 0.771, 6.121], [4.541, 2.48, 7.256], [5.128, 10.182, 6.286], [2.18, 8.987, 12.332], [3.432, 5.468, 15.692], [7.622, 9.323, 11.538], [8.092, 8.338, 12.721], [7.216, 5.353, 10.063], [6.076, 8.945, 11.25], [0.582, 2.54, 13.799], [2.648, 4.041, 10.294], [1.927, 5.651, 12.292], [2.347, 10.496, 7.557], [8.65, 0.111, 15.366], [4.578, 6.407, 8.036], [9.337, 3.469, 10.267], [8.05, 6.558, 15.824], [4.197, 8.184, 9.752], [9.464, 1.887, 10.547], [7.896, 7.128, 8.203], [5.435, 1.147, 6.967], [3.135, 2.264, 6.46], [9.962, 4.317, 7.248], [7.913, 0.358, 11.997], [4.354, 2.448, 8.862], [2.32, 7.533, 7.946], [6.473, 6.124, 6.277], [8.878, 5.3, 6.524], [1.109, 0.936, 5.44], [3.681, 1.778, 11.261], [0.96, 6.769, 8.421], [9.624, 3.639, 8.694], [4.681, 8.892, 7.171], [5.628, 5.337, 7.428], [1.813, 1.875, 9.327], [3.78, 10.468, 5.362], [5.544, 0.438, 15.72], [9.656, 2.26, 13.073], [1.159, 9.907, 9.858], [5.812, 5.561, 21.405], [7.067, 2.059, 22.986], [8.342, 7.567, 17.627], [5.988, 2.045, 19.224], [8.535, 5.563, 21.591], [5.813, 2.06, 21.404], [5.775, 0.31, 23.361], [7.223, 0.095, 16.748], [5.773, 7.316, 23.36], [1.69, 0.234, 19.544], [10.129, 1.767, 17.414], [9.132, 9.432, 17.604], [0.52, 3.812, 23.353], [9.651, 7.311, 21.879], [7.108, 2.212, 17.04], [9.899, 7.395, 19.684], [7.448, 3.448, 19.367], [3.174, 0.587, 18.276], [10.344, 0.142, 16.259], [7.069, 9.058, 22.986], [7.211, 7.506, 19.363], [3.287, 2.062, 21.6], [5.815, 9.056, 21.403], [9.65, 3.811, 21.878], [0.521, 0.311, 23.353], [5.843, 5.381, 18.168], [8.537, 9.06, 21.592], [2.107, 2.487, 18.368], [4.651, 2.056, 17.779], [4.399, 7.314, 21.891], [6.591, 8.679, 17.218], [8.216, 7.31, 23.409], [2.962, 3.812, 23.413], [4.545, 7.254, 19.783], [5.774, 3.814, 23.361], [2.072, 6.378, 18.683], [8.214, 3.811, 23.405], [1.812, 9.06, 22.986], [10.099, 3.77, 19.702], [0.52, 7.311, 23.353], [1.177, 9.458, 17.358], [1.881, 2.625, 12.834], [7.057, 5.439, 19.617], [10.504, 6.713, 13.907], [0.492, 1.915, 19.378], [0.563, 5.555, 21.397], [1.923, 6.146, 15.559], [1.813, 5.559, 22.985], [7.068, 5.561, 22.986], [4.524, 3.833, 19.821], [4.572, 0.318, 19.774], [3.814, 9.096, 17.861], [9.65, 0.312, 21.88], [3.285, 9.064, 21.6], [2.961, 0.312, 23.415], [3.285, 5.563, 21.599], [0.56, 2.059, 21.398], [8.216, 0.31, 23.408], [4.401, 0.312, 21.892], [9.675, 0.409, 19.809], [9.217, 6.826, 12.325], [2.312, 7.844, 16.962], [5.646, 8.939, 19.066], [4.401, 3.814, 21.889], [8.652, 5.514, 18.306], [4.0, 5.571, 18.902], [7.6, 5.606, 13.429], [0.562, 9.057, 21.398], [8.533, 2.06, 21.592], [1.814, 2.061, 22.985], [2.959, 7.312, 23.414], [0.216, 5.652, 18.967], [0.367, 4.386, 17.275], [0.172, 9.297, 19.28], [8.657, 4.206, 15.636], [6.816, 0.216, 18.799], [2.404, 7.241, 13.372], [2.754, 8.598, 15.106], [3.419, 3.883, 15.989], [10.317, 5.619, 15.602], [10.486, 7.018, 17.121], [2.78, 0.969, 16.313], [0.779, 1.352, 14.908], [10.542, 7.984, 11.443], [1.631, 2.849, 16.442], [3.748, 10.443, 14.987], [5.251, 2.551, 15.919], [3.923, 6.359, 16.954], [4.021, 6.073, 14.332], [4.078, 1.646, 13.969], [0.662, 3.847, 14.744], [5.394, 5.42, 13.028], [8.701, 3.45, 17.603]]}, "run_times": ["melt and quench of 2 cells with the learned potential PET-MAD, 64 runs (165 atoms): 1,986 to 4,777 s each on 4 vCPUs (AMD EPYC, Intel Xeon).", "r²SCAN relaxation, 128 runs (165 atoms): 116 to 967 s each on 16 vCPUs (AMD EPYC, Intel Xeon).", "HSE06 single point, 4 runs (165 atoms): 430 to 681 s each on 16 vCPUs (AMD EPYC)."]}